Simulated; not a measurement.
{"formula": "BaAg3In3", "space_group": "Pmmn", "property": "orbital make-up of the electronic states", "method": {"name": "r²SCAN, with Löwdin's projections of the states", "program": "our DFT code", "known_error": "In our tests on 61 crystals, our DFT code and VASP agreed within 0.05 eV on a centre and 1 point on a share nine times in ten, but another choice of orbitals often changes a share by 10 to 60% of itself, and typically moves a centre by 0.1 eV, or by 0.3 for an early metal's d and 0.7 for a metal's p."}, "notes": ["Our DFT code projects the states on free atoms' orbitals, made orthogonal by Löwdin's method, and our own script averages over energy, so counts and shares are approximate.", "A shell's centre is the mean energy of the middle 80% of its filled states, over all its element's atoms, and its marks are the means around their 10% and 90% points. Its count includes its share of the bonds, so a formally empty shell has one too.", "Energies are from the Fermi level, and states are counted down to −12 eV, or −17 for Ba 5p, In 5s and In 5p. A shell may have gaps between its marks, so its centre is a mean and needn't be a level. Weight in a distant band can pull a mark far out, and the centre too.", "Densities of states are of both spins, and are converged to about 5%, except beside narrow peaks and in dips. Those at the Fermi level are averaged over about 0.1 eV, so beside a steep edge they take in its tail.", "The rest of the states lies in shells that aren't named, such as most elements' outer s, or in no orbital, as between the atoms. Most metals' empty p shells aren't projected on, so their neighbours' counts and shares take in part of that weight.", "The empty d shell of Ba is projected on for the shares, and not for the counts.", "The d shell of Ba is wide enough to take in part of the neighbours' states, so its weight at the Fermi level can be too high.", "These states are calculated without spin–orbit coupling, which would split Ba 5p and In 5p."], "structure": {"origin_choice": 2, "cell": {"a": 4.748, "b": 7.828, "c": 9.287}, "sites": [["Ba", "2a", 0.25, 0.25, 0.2412], ["Ag", "2b", 0.25, 0.75, 0.4426], ["Ag", "4e", 0.25, 0.0333, 0.9177], ["In", "2b", 0.25, 0.75, 0.1272], ["In", "4e", 0.25, 0.0558, 0.6148]], "relaxed_in": "r²SCAN", "starting_structure": "a calculated one, made by putting other elements into a structure from the Materials Project or the Crystallography Open Database and relaxing it with the learned potential PET-OMat"}, "values": {"filled_shells": {"Ba 5p": {"electrons_per_atom": 6.0, "centre_eV": -13.83, "lower_mark_eV": -13.9, "upper_mark_eV": -13.5}, "Ag 4d": {"electrons_per_atom": 9.8, "centre_eV": -5.06, "lower_mark_eV": -5.8, "upper_mark_eV": -4.2}, "In 5s": {"electrons_per_atom": 1.4, "centre_eV": -5.32, "lower_mark_eV": -7.8, "upper_mark_eV": -1.4}, "In 5p": {"electrons_per_atom": 2.4, "centre_eV": -2.54, "lower_mark_eV": -6.5, "upper_mark_eV": -0.4}}, "states_at_the_fermi_level_per_eV_per_atom": 0.36, "mean_states_per_eV_per_atom_in_ranges_from_the_fermi_level": {"−1.5 to 0 eV": 0.43, "−0.3 to 0 eV": 0.41, "0 to 0.3 eV": 0.32, "0 to 1.5 eV": 0.33}, "shares_at_the_fermi_level_percent": {"In 5p": 56, "Ba 5d": 19, "In 5s": 8, "Ag 4d": 6, "the rest": 12}, "states_at_the_fermi_level_per_eV_per_atom_of_its_element": {"Ba 5d": 0.46, "Ag 4d": 0.047, "In 5s": 0.063, "In 5p": 0.46}}, "ground_state": {"method": "r²SCAN", "program": "our DFT code", "energy_above_hull_meV_per_atom": 26, "magnetic_order": "none"}, "notes_on_the_results": {"notes": ["Within 1.5 eV of the Fermi level the density of states, per eV and atom and averaged over about 0.1 eV, is highest (0.50) at −0.80 eV. Within 1.5 eV of the Fermi level it is lowest (0.19) at the upper end of that range."]}, "run_times": {"this_property": ["Our DFT code, r²SCAN single point with density of states, 2 runs (14 atoms, 160 k-points, 882-point k-mesh for the density of states): 50 to 64 s each on 16 vCPUs (AMD EPYC).", "Of these, the runs added for the analysis of the shells (methods run: r²SCAN) used 13 vCPU-minutes.", "Of these, the runs added for the analysis of the Fermi level (methods run: r²SCAN) used 17 vCPU-minutes.", "A calculation may also rest on runs that weren't added for it."]}}